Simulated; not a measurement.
{"material": "amorphous Sb₅₀S₂₇Te₂₃", "family": "infrared chalcogenide glasses", "design": {"base": "Sb", "second": "Te", "second_percent": 23, "third": "S", "third_percent": 27, "fourth": null, "fourth_percent": 0}, "nominal_atomic_percent": {"S": 27.0, "Sb": 50.0, "Te": 23.0}, "method": "One cell of this glass, which learned potentials quenched from the melt and DFT then relaxed. One cell's values scatter about the glass's. The melts were cooled under a load, which was chosen to bring six trial glasses near their measured densities. So fast a quench leaves more disorder than a real glass has, and the composition may really crystallise or unmix. The cells were relaxed in r²SCAN+rVV10 at one k-point, without spin, first by VASP and then more tightly by our DFT code, which moved this cell's atoms by up to 1.10 Å. The density, the neighbours, the spectrum and HSE06's levels are our DFT code's, of the cells as it left them. The moduli, the formation energy and any dielectric constant are VASP's, of the cells as VASP had left them. A cell counts as relaxed if no force is over 0.15 eV/Å. A learned potential proposes how the ions follow a strain or a field, and directions in which it slides are pinned. That can leave one cell's modulus a fifth too high. The moduli are Voigt's averages, an upper bound. Neighbours are counted within 0.4 Å of the sum of their covalent radii but not across four-membered rings, and their means are over the atoms. The mean bond length averages each kind of bond's median. The formation energy is from the elements' crystals and molecules, whose runs had their own cutoff and k-meshes, with no correction. The electrons' responses are plain r²SCAN's. The spectrum is our DFT code's, of independent electrons on a 2×2×2 mesh, with the empty bands raised by HSE06's shift. Tauc's line is fitted where α is 100,000 to 400,000 per cm. The index is at 1550 nm, from that spectrum alone. The index leaves out the defects' absorption, below the Tauc gap or under 0.25 eV in r²SCAN. From that cut up to the foot of the range of Tauc's fit, or to 0.2 eV above the cut if that is higher, ε₂ is capped by a curve of Tauc's form, (1 − cut/E)², which is scaled to meet the spectrum there, so that ε₂ falls to zero with no step. That shape is a choice. The cut, and the share of ε₂ that the cap keeps, are the whole glass's. A nearly gapless cell's index can be a fifth from the others'. In plain r²SCAN this cell's gap is 0.76 eV at Γ, but 0.59 eV on the spectrum's mesh, so a gap at Γ overstates its band gap.", "check_against_measurements": {"summary": "Against measurements on chalcogenide films and glasses, this method's mean error, and its root-mean-square error in a change, were: density 3% low and 4% (32 cases, and 1 with no value); Young's modulus 14% low and 20% (32 cases); index 7% high and 11% (18 cases); dielectric constant κ 4% high and 24% (8 cases, and 2 with no value); Tauc gap 22% low and 29% (27 cases). Over amorphous materials of all sorts, they were 1% high and 2% for 50 bond lengths, and 1% high and 13% for 53 coordination numbers. Between like materials the Tauc gap did no better than predicting no change. There were too few cases to judge dielectric constant κ. No formation energy or thermal conductivity was compared. The check didn't have the cap on the spectrum, or our DFT code's relaxation, spectra and levels, so the errors with those are untested.", "properties": {"density": {"bar": "met", "least_change_taken_as_resolved": "10%"}, "Young's modulus": {"bar": "missed, with an error in a change of 20%, against a bar of 13% and 44% for predicting no change", "least_change_taken_as_resolved": "22%"}, "refractive index": {"bar": "missed, with an error in a change of 11%, against a bar of 3.5% and 22% for predicting no change", "least_change_taken_as_resolved": "13%"}, "mean bond length": {"bar": "missed, with an error in a change of 2.7% among films, against a bar of 2% and 22% for predicting no change", "least_change_taken_as_resolved": "4%"}, "mean coordination number": {"bar": "missed, with an error in a change of 13% (15% among films), against a bar of 10% and 69% for predicting no change", "least_change_taken_as_resolved": "17%"}}, "failed": {"Tauc gap, between like materials": "an error in a change of 29%, against a bar of 9% and 24% for predicting no change"}}, "atoms_in_the_cell": {"S": 27, "Sb": 50, "Te": 23}, "density_g_per_cm3": 5.209, "youngs_modulus_gpa": null, "mean_coordination": 2.62, "mean_bond_length_angstrom": 2.721, "formation_energy_ev_per_atom": -0.058, "refractive_index": 4.098, "tauc_gap_ev": 0.896, "bulk_modulus_gpa": null, "shear_modulus_gpa": null, "electronic_dielectric_constant": null, "hse06_gap_between_levels_at_gamma_ev": 0.99, "failures": [], "structure_from_the_learned_potential": {"cubic_cell_side_angstrom": 14.44, "positions_angstrom": {"S": [[12.191, 8.577, 11.295], [8.807, 12.616, 9.963], [8.199, 13.647, 13.42], [4.647, 6.85, 0.391], [13.158, 4.637, 5.834], [5.526, 14.388, 1.011], [12.74, 12.847, 1.211], [10.4, 11.05, 6.899], [4.434, 2.165, 8.123], [11.244, 8.046, 8.006], [2.566, 2.945, 11.209], [0.134, 0.959, 13.465], [7.998, 7.849, 6.288], [4.745, 8.036, 11.451], [9.829, 11.13, 0.333], [1.355, 7.755, 2.042], [12.508, 5.135, 10.234], [9.953, 4.77, 6.968], [8.197, 1.758, 8.003], [2.063, 13.078, 1.09], [5.401, 4.617, 12.225], [12.629, 1.777, 10.959], [0.779, 13.693, 7.638], [1.214, 11.401, 4.021], [1.709, 4.861, 7.966], [13.616, 10.968, 9.026], [11.792, 12.65, 12.012]], "Sb": [[14.218, 6.441, 7.777], [10.194, 8.806, 1.778], [8.845, 0.555, 2.712], [10.59, 10.19, 9.273], [8.719, 13.174, 6.306], [7.241, 11.427, 11.506], [14.171, 10.209, 5.595], [4.333, 9.342, 3.751], [12.885, 2.819, 13.172], [12.959, 0.521, 2.46], [2.384, 10.229, 7.287], [6.701, 11.107, 6.339], [4.932, 2.462, 2.692], [10.256, 8.779, 5.798], [3.311, 0.964, 9.916], [13.911, 13.328, 9.704], [12.658, 2.333, 6.909], [10.269, 14.362, 11.056], [3.631, 5.72, 10.918], [2.64, 5.353, 1.077], [8.282, 7.53, 13.926], [3.412, 8.475, 13.454], [13.25, 7.104, 2.713], [10.434, 4.046, 1.688], [10.661, 5.877, 13.577], [10.214, 12.662, 3.883], [7.178, 5.817, 3.592], [4.344, 10.652, 9.419], [9.389, 9.912, 12.613], [0.944, 4.298, 4.816], [1.357, 1.086, 1.705], [7.134, 6.183, 11.513], [3.123, 12.604, 5.781], [8.14, 3.275, 6.018], [6.774, 1.25, 13.703], [11.214, 3.219, 9.33], [0.621, 3.362, 9.708], [10.717, 6.674, 10.826], [2.148, 10.052, 2.047], [5.308, 12.048, 4.026], [8.54, 6.403, 8.2], [0.037, 9.82, 11.038], [3.87, 13.198, 13.9], [7.756, 12.355, 1.109], [6.385, 8.214, 2.079], [13.809, 13.037, 13.497], [3.6, 7.901, 6.114], [6.502, 2.871, 9.427], [0.889, 7.353, 5.258], [1.06, 1.718, 7.341]], "Te": [[8.848, 3.913, 11.662], [4.332, 5.037, 3.836], [6.852, 0.467, 4.711], [2.476, 11.745, 11.186], [12.639, 9.891, 3.03], [1.52, 6.087, 12.854], [3.704, 2.823, 0.142], [10.375, 6.412, 3.531], [10.385, 2.464, 4.253], [12.651, 7.76, 14.428], [5.764, 0.228, 11.219], [1.542, 8.008, 9.54], [2.833, 1.22, 4.127], [7.831, 9.267, 9.646], [5.323, 10.734, 0.046], [14.356, 3.995, 2.174], [5.989, 5.225, 7.828], [5.179, 12.993, 7.98], [12.698, 13.606, 4.917], [11.502, 14.126, 8.432], [7.624, 4.291, 1.215], [8.203, 10.018, 3.533], [10.662, 1.599, 14.309]]}}, "structure_relaxed_by_dft": {"cubic_cell_side_angstrom": 14.663, "positions_angstrom": {"S": [[12.861, 8.446, 11.76], [8.955, 12.619, 10.248], [8.29, 13.775, 13.616], [4.449, 7.191, 0.363], [13.448, 4.796, 6.282], [5.375, 14.475, 0.896], [12.831, 13.144, 1.109], [10.417, 11.204, 7.139], [4.793, 2.216, 8.07], [11.357, 8.16, 8.262], [2.914, 2.743, 11.242], [0.313, 0.624, 13.144], [8.237, 7.979, 6.519], [4.958, 8.074, 11.652], [10.061, 11.267, 0.357], [1.387, 7.745, 2.442], [12.743, 5.082, 10.413], [10.292, 5.02, 7.219], [8.459, 1.962, 7.772], [1.773, 13.339, 0.942], [5.595, 4.666, 12.406], [12.682, 1.654, 11.006], [0.643, 13.938, 7.665], [1.264, 11.348, 4.416], [1.781, 4.863, 8.418], [13.682, 11.093, 9.069], [12.04, 12.704, 12.105]], "Sb": [[0.024, 6.608, 8.216], [10.43, 8.701, 1.832], [9.088, 14.661, 2.478], [10.5, 10.369, 9.495], [8.707, 13.444, 6.272], [7.426, 11.393, 11.817], [13.73, 11.027, 5.492], [4.198, 9.796, 3.677], [13.536, 2.681, 13.057], [13.034, 0.661, 2.186], [2.483, 10.741, 7.294], [6.849, 11.225, 6.02], [4.713, 2.4, 2.707], [10.447, 8.942, 6.066], [3.653, 0.872, 9.787], [13.975, 13.473, 9.725], [12.907, 2.45, 7.055], [10.462, 14.411, 11.295], [3.887, 5.826, 11.053], [2.666, 5.439, 0.864], [8.466, 7.49, 14.294], [3.31, 8.666, 13.381], [13.603, 7.121, 2.94], [10.404, 4.232, 2.074], [10.796, 5.734, 13.779], [10.401, 12.664, 4.081], [6.862, 6.047, 3.603], [4.256, 10.891, 9.581], [9.59, 9.894, 12.998], [0.978, 4.605, 5.113], [1.217, 1.117, 1.334], [7.436, 6.159, 11.822], [3.585, 13.254, 6.206], [8.581, 3.698, 6.024], [6.748, 1.077, 13.951], [11.372, 3.234, 9.47], [0.812, 3.229, 10.042], [11.166, 6.829, 11.113], [1.683, 10.166, 2.227], [5.318, 12.526, 4.007], [8.886, 6.662, 8.511], [0.024, 10.062, 11.077], [3.605, 13.444, 13.87], [7.889, 12.365, 1.063], [6.265, 8.522, 2.068], [14.041, 13.054, 13.664], [3.678, 8.378, 6.122], [6.773, 2.963, 9.308], [0.944, 7.52, 5.623], [1.036, 1.709, 7.566]], "Te": [[9.088, 3.896, 12.2], [4.183, 5.068, 3.73], [7.138, 0.482, 4.488], [2.324, 12.303, 11.091], [12.857, 10.086, 2.962], [1.62, 5.874, 12.832], [3.845, 2.946, 0.078], [10.428, 6.53, 3.754], [10.619, 2.53, 4.398], [12.837, 7.833, 0.281], [5.876, 0.093, 11.4], [1.83, 8.385, 9.718], [2.416, 1.154, 3.895], [7.76, 9.465, 9.681], [4.788, 10.944, 14.518], [14.466, 4.261, 2.517], [6.279, 5.47, 8.07], [5.587, 13.083, 8.245], [12.864, 13.71, 5.087], [11.481, 14.326, 8.59], [7.58, 4.349, 1.451], [8.27, 10.06, 3.617], [11.449, 1.765, 14.656]]}}, "structure_as_vasp_had_left_it": {"cubic_cell_side_angstrom": 14.633, "positions_angstrom": {"S": [[12.566, 8.636, 11.696], [8.957, 12.713, 10.19], [8.238, 13.742, 13.544], [4.477, 7.232, 0.313], [13.38, 4.658, 6.003], [5.417, 14.496, 0.916], [12.723, 13.062, 1.229], [10.441, 11.268, 7.091], [4.683, 2.347, 8.127], [11.365, 8.235, 8.187], [2.705, 2.852, 11.276], [0.077, 0.815, 13.602], [8.233, 7.993, 6.405], [4.744, 8.134, 11.515], [10.076, 11.313, 0.34], [1.418, 7.772, 2.548], [12.712, 5.202, 10.364], [10.299, 5.01, 7.212], [8.414, 1.988, 7.827], [1.926, 13.177, 1.169], [5.519, 4.731, 12.355], [12.709, 1.761, 11.133], [0.694, 13.873, 7.708], [1.238, 11.428, 4.164], [1.652, 4.837, 8.214], [13.68, 11.103, 9.086], [11.986, 12.755, 12.142]], "Sb": [[14.442, 6.495, 7.965], [10.379, 8.813, 1.793], [9.074, 0.069, 2.53], [10.536, 10.417, 9.443], [8.751, 13.477, 6.342], [7.386, 11.54, 11.766], [14.344, 10.124, 5.583], [4.438, 9.568, 3.75], [13.114, 2.752, 13.349], [13.139, 0.456, 2.579], [2.486, 10.4, 7.389], [6.786, 11.326, 6.291], [4.921, 2.471, 2.642], [10.445, 9.001, 5.955], [3.51, 1.022, 9.819], [14.041, 13.456, 9.794], [12.802, 2.364, 7.044], [10.44, 14.489, 11.294], [3.712, 5.811, 11.052], [2.695, 5.475, 0.929], [8.466, 7.599, 14.199], [3.258, 8.734, 13.379], [13.403, 7.049, 2.828], [10.525, 4.049, 1.882], [10.808, 5.841, 13.763], [10.434, 12.689, 4.124], [7.097, 5.993, 3.474], [4.338, 10.951, 9.572], [9.551, 9.999, 12.906], [0.925, 4.315, 4.865], [1.342, 0.972, 1.721], [7.282, 6.297, 11.699], [3.221, 12.802, 5.916], [8.563, 3.69, 6.028], [6.743, 1.112, 13.873], [11.37, 3.286, 9.505], [0.642, 3.304, 9.952], [11.003, 6.825, 11.062], [2.091, 10.061, 2.168], [5.37, 12.333, 4.01], [8.89, 6.723, 8.425], [14.591, 9.976, 11.097], [3.616, 13.419, 13.969], [7.906, 12.371, 1.098], [6.432, 8.451, 1.956], [13.912, 13.121, 13.757], [3.735, 8.123, 6.135], [6.739, 3.003, 9.377], [1.037, 7.35, 5.421], [1.001, 1.694, 7.532]], "Te": [[8.979, 4.063, 11.896], [4.38, 5.084, 3.759], [7.075, 0.458, 4.527], [2.364, 12.184, 11.138], [12.912, 9.917, 3.069], [1.522, 5.932, 12.919], [3.772, 2.954, 0.096], [10.493, 6.548, 3.644], [10.574, 2.49, 4.362], [12.918, 7.702, 0.096], [5.752, 0.147, 11.372], [1.549, 8.159, 9.672], [2.808, 1.226, 4.131], [7.79, 9.501, 9.68], [4.931, 10.922, 14.424], [14.488, 4.079, 2.282], [6.269, 5.519, 8.119], [5.309, 13.192, 8.029], [12.967, 13.684, 5.033], [11.562, 14.354, 8.616], [7.719, 4.306, 1.271], [8.364, 10.058, 3.528], [10.835, 1.712, 14.563]]}}, "notes_on_the_results": {"why_null": "Values of youngs_modulus_gpa, bulk_modulus_gpa, shear_modulus_gpa and electronic_dielectric_constant that aren't known to be sound are left out."}, "run_times": ["melt and quench on a learned NEP in LAMMPS, and an anneal on PET-MAD-S 1.6, 6 runs (100 atoms): 946 to 1,312 s each on 4 vCPUs (AMD EPYC).", "r²SCAN+rVV10 relaxation in our DFT code, 6 runs (100 atoms): 57 to 284 s each on 8 vCPUs (AMD EPYC).", "r²SCAN optical spectrum and HSE06 levels in our DFT code, 6 runs (100 atoms): 106 to 354 s each on 16 vCPUs (AMD EPYC, Intel Xeon)."]}